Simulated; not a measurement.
{"formula": "C10H18O2", "space_group": "P2_1", "property": "band gap", "method": {"name": "HSE06, without phonons or spin–orbit coupling, but for the values that name the coupling", "program": "dft", "known_error": "In our tests on crystals of molecules or rare-gas atoms, HSE06's gap was 2 to 4.6 eV narrower than our G₀W₀'s and 3.8 narrower than one measured band gap, though 0.3 above one edge of absorption."}, "notes": ["HSE06's band edges were sought on its k-mesh, at points where the ground state's bands lie at or near their edges, and where its own levels pointed to a narrower gap. So a place that symmetry doesn't fix is usually taken from those bands, and is only rough.", "Coordinates of k are in the reciprocal axes of the conventional cell."], "values": {"band_gap_eV": 5.43, "gap_type": "indirect", "valence_top_at": "zone-boundary point k = (0.5, 0.5, −0.5)", "conduction_bottom_at": "near k = (0.25, 0, −0.08)", "least_direct_gap_eV": 5.47, "least_direct_gap_at": "zone-boundary point k = (0.5, 0, 0)", "band_gap_with_spin_orbit_eV": 5.43}, "structure": {"cell": {"a": 5.264, "b": 9.515, "c": 9.166, "beta": 91.13}, "sites": [["C", "2a", 0.1088, 0, 0.2493], ["C", "2a", 0.1672, 0.2248, 0.3932], ["C", "2a", 0.1798, 0.2219, 0.1121], ["C", "2a", 0.2231, 0.4506, 0.2512], ["C", "2a", 0.2408, 0.1411, 0.2547], ["C", "2a", 0.2535, 0.1459, 0.5301], ["C", "2a", 0.2718, 0.1402, 0.9803], ["C", "2a", 0.2655, 0.8695, 0.2436], ["C", "2a", 0.2899, 0.3699, 0.39], ["C", "2a", 0.3014, 0.3673, 0.1177], ["H", "2a", 0.0276, 0.7341, 0.8957], ["H", "2a", 0.0184, 0.4702, 0.2461], ["H", "2a", 0.1801, 0.0376, 0.9693], ["H", "2a", 0.1783, 0.6616, 0.6459], ["H", "2a", 0.1572, 0.7838, 0.194], ["H", "2a", 0.1651, 0.0422, 0.5369], ["H", "2a", 0.201, 0.2064, 0.6261], ["H", "2a", 0.2294, 0.4267, 0.4872], ["H", "2a", 0.2347, 0.1988, 0.8796], ["H", "2a", 0.2515, 0.4235, 0.0168], ["H", "2a", 0.3172, 0.5531, 0.2531], ["H", "2a", 0.31, 0.8396, 0.357], ["H", "2a", 0.4456, 0.8864, 0.1898], ["H", "2a", 0.4464, 0.1235, 0.2602], ["H", "2a", 0.4597, 0.1321, 0.5321], ["H", "2a", 0.477, 0.1228, 0.9896], ["H", "2a", 0.4961, 0.3568, 0.3994], ["H", "2a", 0.509, 0.3545, 0.1192], ["O", "2a", 0.1024, 0.7462, 0.6045], ["O", "2a", 0.1242, 0.4939, 0.7487]], "relaxed_in": "r²SCAN+rVV10", "starting_structure": "a measured one from the Crystallography Open Database"}, "ground_state": {"method": "r²SCAN+rVV10", "program": "dft", "energy_above_hull_meV_per_atom": 89, "band_gap_eV": 4.12, "magnetic_order": "none"}, "notes_on_the_results": {"notes": ["Spin–orbit coupling doesn't change the gap in r²SCAN on this structure, and so is taken not to change HSE06's.", "The remaining notes are on the crystal's structure and ground state.", "Its volume ends 7% smaller than in the measured structure from which it began. The calculation leaves out thermal and zero-point expansion."]}, "run_times": {"this_property": ["HSE06 single point with band energies (60 atoms, 12 k-points, bands at 7 k-points): 55 s on 16 vCPUs (Intel Xeon).", "r²SCAN single point, 2 runs (60 atoms): 10 s (24 k-points) and 39 s (90 k-points) on 16 vCPUs (Intel Xeon).", "r²SCAN single point with band energies, 2 runs (60 atoms, 24 k-points): 11 s (bands at 47 k-points) and 21 s (bands at 28 k-points) on 16 vCPUs.", "r²SCAN+SOC single point with band energies (60 atoms, 24 k-points, with a search for the band edges over many further k-points): 56 s on 16 vCPUs (AMD EPYC).", "Together these used 51 vCPU-minutes.", "Of these, the runs added for a study of the band edges with spin–orbit coupling (methods run: r²SCAN, r²SCAN+SOC) used 37 vCPU-minutes.", "A calculation may also rest on runs that weren't added for it."]}}